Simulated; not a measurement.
{"formula": "Sc4NiIr2", "space_group": "R-3m", "property": "plasma frequency and Fermi velocity", "method": {"name": "r²SCAN", "program": "The DFT code and BoltzTraP2 26.3.1", "known_error": "In our tests on 28 metals, its plasma frequencies missed the measured ones by 13% in the median and were mostly too high, most of all in the magnets Fe and FeSn, at 1.7 and 2.6 times the measured."}, "notes": ["BoltzTraP2 interpolated the bands from 169 irreducible k-points. The sums over the Fermi surface are at 300 K, without spin–orbit coupling. The plasma frequency is Drude's, unscreened. All electrons are taken to have one mean free path λ, which isn't calculated. Correlations that make electrons heavier are left out."], "structure": {"cell": {"a": 4.494, "c": 21.959}, "sites": [["Sc", "6c", 0, 0, 0.1266], ["Sc", "6c", 0, 0, 0.3775], ["Ni", "3a", 0, 0, 0], ["Ir", "6c", 0, 0, 0.2523]], "relaxed_in": "r²SCAN", "starting_structure": "a calculated one from the Alexandria database"}, "values": {"plasma_frequency_eV": 4.12, "rms_fermi_velocity_1e5_m_per_s": 4.83, "resistivity_times_mean_free_path_1e-16_ohm_m2": 14.4, "lowest_plasma_frequency_eV": 4.11, "highest_plasma_frequency_eV": 4.12, "resistivity_times_mean_free_path_along_best_axis_1e-16_ohm_m2": 14.2, "resistivity_times_mean_free_path_along_worst_axis_1e-16_ohm_m2": 14.6}, "ground_state": {"method": "r²SCAN", "program": "dft", "energy_above_hull_meV_per_atom": 0, "magnetic_order": "none"}, "notes_on_the_results": {"notes": ["The plasma frequency is 4.11 eV in the ab plane and 4.12 along c, with a root mean square of 4.12. On their own k-mesh, these sums have 0.51 states per eV and atom at the Fermi level.", "The resistivity times λ is 14.6 × 10⁻¹⁶ Ω m² in the ab plane and 14.2 along c, with a harmonic mean of 14.4."]}, "run_times": {"this_property": ["r²SCAN single point with band energies, 2 runs (7 atoms, 392 k-points): 16 s (bands at 88 k-points) and 18 s (bands at 169 k-points) on 4 vCPUs (AMD EPYC).", "r²SCAN single point with band energies (7 atoms, 392 k-points, bands at 320 k-points): 10 s on 16 vCPUs (AMD EPYC).", "BoltzTraP2, band interpolation and Boltzmann transport, 2 runs (7 atoms, 4 bands): 3 s (88 irreducible k-points) and 3 s (169 irreducible k-points) on 4 vCPUs (Intel Xeon).", "Together these used 5.3 vCPU-minutes."]}}